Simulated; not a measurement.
{"formula": "C4H12CuN10O8", "space_group": "P2_1/c", "property": "orbital make-up of the electronic states", "method": {"name": "r²SCAN+rVV10, with Löwdin's projections of the states", "program": "our DFT code", "known_error": "In our tests on 61 crystals, our DFT code and VASP agreed within 0.05 eV on a centre and 1 point on a share nine times in ten, but another choice of orbitals often changes a share by 10 to 60% of itself, and typically moves a centre by 0.1 eV, or by 0.3 for an early metal's d and 0.7 for a metal's p."}, "notes": ["Our DFT code projects the states on free atoms' orbitals, made orthogonal by Löwdin's method, and our own script averages over energy, so counts and shares are approximate.", "A shell's centre is the mean energy of the middle 80% of its filled states, over all its element's atoms, and its marks are the means around their 10% and 90% points. Its count includes its share of the bonds, so a formally empty shell has one too.", "Energies are from the valence-band top, and states are counted down to −12 eV. A shell may have gaps between its marks, so its centre is a mean and needn't be a level. Weight in a distant band can pull a mark far out, and the centre too.", "The shares of the highest filled and the lowest empty state are means over any states that are degenerate with them. Those within 0.3 eV can differ, since a flatter band nearby can outweigh that state.", "The rest of the states lies in shells that aren't named, such as most elements' outer s, or in no orbital, as between the atoms. Most metals' empty p shells aren't projected on, so their neighbours' counts and shares take in part of that weight.", "The remaining notes are on the crystal's structure and ground state.", "Without a U, the gap in r²SCAN+rVV10 of a compound with moments on an open d shell can be several times too narrow.", "r²SCAN+rVV10 can choose the wrong magnetic order, or give one to a crystal that really has none."], "caution": "Some of these results are doubtful; see the notes after them.", "structure": {"cell": {"a": 6.792, "b": 7.241, "c": 12.696, "beta": 95.16}, "sites": [["Cu", "2a", 0, 0, 0], ["C", "4e", 0.3011, 0.258, 0.1065], ["C", "4e", 0.4822, 0.7108, 0.874], ["O", "4e", 0.1815, 0.6381, 0.3514], ["O", "4e", 0.2252, 0.5031, 0.8489], ["O", "4e", 0.4552, 0.0154, 0.8453], ["O", "4e", 0.4769, 0.5928, 0.1024], ["N", "4e", 0.116, 0.6636, 0.6177], ["N", "4e", 0.1906, 0.1845, 0.6812], ["N", "4e", 0.2287, 0.1718, 0.0219], ["N", "4e", 0.3666, 0.636, 0.356], ["N", "4e", 0.4034, 0.534, 0.8734], ["H", "4e", 0.017, 0.7355, 0.1312], ["H", "4e", 0.0412, 0.1937, 0.6693], ["H", "4e", 0.147, 0.5909, 0.6859], ["H", "4e", 0.244, 0.727, 0.6023], ["H", "4e", 0.2571, 0.1327, 0.7496], ["H", "4e", 0.3302, 0.155, 0.9684]], "relaxed_in": "r²SCAN+rVV10", "starting_structure": "a measured one from the Crystallography Open Database"}, "values": {"filled_shells": {"Cu 3d": {"electrons_per_atom": 9.3, "centre_eV": -2.36, "lower_mark_eV": -4.7, "upper_mark_eV": -1.0}, "C 2p": {"electrons_per_atom": 2.1, "centre_eV": -5.98, "lower_mark_eV": -10.6, "upper_mark_eV": -1.4}, "O 2p": {"electrons_per_atom": 4.4, "centre_eV": -4.21, "lower_mark_eV": -9.2, "upper_mark_eV": -1.7}, "N 2p": {"electrons_per_atom": 3.2, "centre_eV": -6.44, "lower_mark_eV": -9.7, "upper_mark_eV": -1.6}, "H 1s": {"electrons_per_atom": 0.5, "centre_eV": -7.83, "lower_mark_eV": -10.4, "upper_mark_eV": -5.7}}, "shares_within_0.3_eV_of_the_valence_band_top_percent": {"N 2p": 48, "Cu 3d": 32, "O 2p": 5, "C 2p": 3, "H 1s": 1, "the rest": 12}, "shares_within_0.3_eV_of_the_conduction_band_bottom_percent": {"O 2p": 48, "N 2p": 37, "Cu 3d": 8, "C 2p": 1, "H 1s": 1, "the rest": 4}, "shares_of_the_highest_filled_state_percent": {"N 2p": 49, "Cu 3d": 32, "O 2p": 5, "C 2p": 3, "H 1s": 1, "the rest": 11}, "shares_of_the_lowest_empty_state_percent": {"O 2p": 58, "N 2p": 39, "the rest": 3}, "other_spins_edge_below_the_valence_band_top_eV": 0.74, "other_spins_edge_above_the_conduction_band_bottom_eV": 0.01, "top_and_bottom_have_opposite_spins": false}, "ground_state": {"method": "r²SCAN+rVV10", "program": "our DFT code", "energy_above_hull_meV_per_atom": 464, "magnetic_order": "ferromagnetic", "kind_of_order_is_decided_in_this_method": false}, "notes_on_the_results": {"notes": ["What a shell has below the lowest energy that is counted, as in the 2s bands of N, O and F, is left out, so its count can be short. That limit may run through a band here, so the marks and centres of C 2p and H 1s may depend on it.", "The remaining notes are on the crystal's structure and ground state.", "Its volume ends 6% smaller than in the measured structure from which it began. The calculation leaves out thermal and zero-point expansion.", "The magnetic order is undecided, since the lowest states are too close to rank with confidence."]}, "run_times": {"this_property": ["Our DFT code, r²SCAN+rVV10 single point with density of states (70 atoms, 48 k-points, 320-point k-mesh for the density of states, spin-polarised): 8.5 min on 16 vCPUs (Intel Xeon)."]}}